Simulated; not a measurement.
{"material": "amorphous Hf₅₉Zr₄₁ oxide", "nominal_atomic_percent": {"Hf": 19.67, "O": 66.67, "Zr": 13.67}, "how_its_cells_were_made": "The learned potential PET-MAD-S 1.6 cooled 6 melts of about 102 atoms (starting temperature 3900 to 4400 K) at 86 to 97 K/ps, with its pressure corrected to DFT's, to 45% of their starting temperature, and then to 300 K in a few ps. VASP, in r²SCAN+rVV10 without spin, then relaxed each glass's atoms and volume at 0 K. Springs kept the hot anions from pairing. So fast a quench leaves more disorder than a real glass has, and the composition may really crystallise or unmix.", "cell": "Number 1 of 6. One cell's values scatter about the glass's.", "atoms_in_the_cell": {"Hf": 20, "O": 68, "Zr": 14}, "structure": {"method": "A learned potential's quench, last relaxed in r²SCAN+rVV10 by our DFT code.", "cubic_cell_side_angstrom": 10.867, "positions_angstrom": {"Hf": [[8.35, 10.12, 5.54], [0.67, 8.76, 4.92], [5.64, 1.43, 5.3], [9.1, 7.21, 6.84], [7.39, 1.85, 2.21], [4.97, 3.18, 7.96], [7.89, 10.24, 0.11], [10.06, 1.61, 4.19], [9.34, 4.76, 2.01], [9.08, 7.73, 2.97], [2.86, 0.59, 8.49], [3.18, 6.01, 5.29], [4.86, 7.16, 0.95], [5.99, 9.76, 2.97], [9.88, 1.96, 10.37], [5.15, 9.22, 6.16], [10.43, 9.63, 8.57], [1.12, 5.86, 8.04], [2.28, 9.03, 0.02], [1.23, 6.82, 2.13]], "O": [[3.6, 4.24, 6.79], [1.75, 10.33, 1.45], [6.4, 0.23, 1.43], [4.08, 1.63, 6.86], [3.01, 7.71, 1.56], [9.96, 0.72, 8.62], [4.66, 7.44, 5.34], [5.63, 7.77, 2.74], [9.27, 1.2, 2.36], [1.92, 5.02, 1.57], [1.1, 2.22, 10.01], [8.05, 1.56, 0.2], [8.94, 8.73, 9.97], [7.2, 0.46, 3.99], [10.02, 10.37, 4.2], [2.02, 10.08, 4.54], [0.22, 5.3, 9.79], [1.95, 7.19, 4.2], [8.63, 9.12, 7.29], [3.81, 7.87, 9.96], [9.24, 3.16, 8.81], [0.02, 6.36, 6.22], [1.46, 10.01, 9.23], [8.23, 9.29, 2.06], [7.64, 3.79, 1.89], [0.15, 8.55, 2.81], [4.7, 10.48, 4.53], [10.01, 10.77, 0.19], [8.56, 6.04, 8.43], [6.56, 3.48, 9.27], [9.58, 3.53, 3.69], [6.51, 10.74, 6.42], [0.85, 1.16, 3.06], [10.67, 7.48, 8.44], [7.85, 6.19, 3.1], [5.61, 8.0, 7.82], [5.96, 2.61, 3.63], [0.29, 9.41, 6.72], [10.42, 3.55, 0.79], [9.26, 3.89, 6.35], [1.51, 1.48, 7.33], [5.62, 2.74, 1.06], [3.98, 10.01, 7.63], [10.59, 5.88, 3.45], [4.02, 2.04, 9.48], [3.29, 2.1, 1.71], [4.24, 10.43, 2.04], [2.77, 5.12, 9.32], [3.56, 2.12, 4.34], [0.88, 4.07, 7.21], [6.12, 8.68, 0.25], [5.55, 6.03, 10.2], [4.74, 5.12, 4.24], [9.95, 6.7, 1.39], [9.19, 1.12, 6.01], [1.97, 4.48, 4.7], [6.43, 2.8, 6.61], [5.07, 5.2, 1.62], [6.85, 8.73, 4.76], [6.61, 10.74, 9.54], [5.72, 5.15, 7.68], [0.48, 2.55, 5.34], [2.74, 6.76, 7.17], [0.8, 7.75, 0.13], [3.77, 10.48, 10.21], [7.61, 6.11, 5.95], [9.37, 8.13, 4.94], [8.3, 5.43, 0.15]], "Zr": [[10.37, 2.28, 7.32], [10.69, 10.51, 2.07], [9.65, 6.8, 10.18], [2.8, 0.42, 3.21], [7.77, 4.34, 7.65], [4.58, 1.09, 0.53], [2.45, 2.81, 5.99], [10.77, 4.62, 5.07], [4.38, 6.32, 8.52], [5.31, 9.32, 9.32], [1.49, 4.05, 10.71], [4.45, 3.58, 2.73], [6.31, 6.51, 4.41], [6.56, 4.44, 0.18]]}}, "density": {"method": "The volume that VASP's r²SCAN+rVV10 gave after the learned potential's quench.", "known_error": "It was 4% from the measured density (root mean square) in 45 oxide glasses and dense films.", "g_per_cm3": 7.68}, "thermal_conductivity": {"method": "Calculated by the harmonic theory of Allen and Feldman, in r²SCAN+rVV10 without spin, by our plane-wave PAW DFT code. That relaxed the cell's atoms again at its volume, to 0.003 eV/Å, and found its force constants by perturbation theory, at 500 eV and Γ. They were interpolated to 4×4×4 wavevectors, with the long-ranged forces of the Born charges. A mode's diffusivity sums its couplings to the others by the heat flux, and we gave that sum's delta function a Gaussian's standard deviation of 1.1 meV, which is four spacings of the lower half of the modes. The modes have Bose–Einstein statistics, and the structure is frozen at every temperature. Anharmonicity, the long free paths of sound waves, any electrons' heat and a film's interfaces are left out.", "known_error": "It usually reads low, and it failed its check on films. For about 55 bulk oxide glasses at room temperature, it gave a median 0.8 of the measured value, and 0.65 to 1.1 for eight in ten. About a quarter of those were measured as diffusivities, which we multiplied by our own heat capacities. For 19 oxide and nitride films the median was 0.8 too, but that range was 0.5 to 1.6, and it predicted the changes between one laboratory's films no better than assuming none. In–Zn and In–Ga–Zn oxides read 0.45 to 0.75, and no oxide of Hf or Zr could be checked. Other temperatures are nearly unchecked, and the cold values can be much lower still, as Si₃N₄'s was at 100 K.", "at_300_k_w_per_m_k": 0.84, "along_x_y_and_z_at_300_k_w_per_m_k": [0.831, 0.819, 0.869], "by_temperature_w_per_m_k": {"100 K": 0.39, "150 K": 0.556, "200 K": 0.682, "250 K": 0.774, "300 K": 0.84, "400 K": 0.922, "500 K": 0.968, "600 K": 0.995}}, "dielectric_response": {"method": "Perturbation theory in r²SCAN+rVV10 by our DFT code, on a shifted 2×2×2 mesh, with the ions' part from the harmonic modes at Γ. One soft mode can dominate that part in a cell.", "known_error": "These weren't themselves checked against measurements. In 356 oxide cells both constants were a median 2% above those of a method in VASP, whose static constant erred by about 25% against measured oxides. That one was 1.6 to 1.8 times too high for five of nine films with much La or Zr, and only 0.4 to 0.6 of the four highest measured constants, those of Nb₂O₅, SrTa₂O₆, LaLuO₃ and a bismuth borate.", "electronic_dielectric_constant": 4.44, "static_dielectric_constant": 19.9, "mean_born_charges_e": {"Hf": 5.0, "O": -2.52, "Zr": 5.09}}, "run_times": ["r²SCAN+rVV10 relaxation, perturbation theory with a field and Allen–Feldman sums in our DFT code (102 atoms): 754 s on 16 vCPUs (AMD EPYC)."]}